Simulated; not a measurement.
{"material": "amorphous SiO₂/largely crystalline HfO₂ with an oxide layer of 75% Ga and 25% Nb", "family": "dipole layers between amorphous silica and largely crystalline hafnia", "design": {"dopant": "Nb", "codopant": "Ga", "share": 75}, "added_cations_1e14_per_cm2": {"Ga": 5.44, "Nb": 1.81}, "method": "Learned potentials made this structure. NEP89 quenched the two films, and PET-MAD relaxed them, and then, with every mass set to 25 u, melted the middle of the stack at 5000 K, held it at 3200 K for 4.5 ps, cooled it to 1400 K in 9 ps and then to 100 K, and relaxed it. r²SCAN at 500 eV (PAW, Γ point, dipole correction) then relaxed it for up to 12 steps, towards 0.12 eV/Å. Atoms tagged 0 stayed where the potentials put them, and those tagged 2 moved as one body. The undoped stacks' and crystalline oxides' values were calculated beforehand in the DFT code, with the same PAW files. A threshold shift is the vacuum step of a blank, which is the same stack with a layer of HfO₂, less this stack's.", "check_against_measurements": "This method missed its check: for six elements, differences between mean shifts were 0.32 V off, where 0.25 was allowed and predicting no change gives 0.44. That supports a large change's direction, and not its size. The other quantities are unchecked. No measured shift was compared for Ga. No measured shift was compared for Nb.", "limits": "There is no silicon channel, gate metal or fixed charge, and the layer was put at the interface by hand. The potentials have no explicit long-range electrostatics. PET-MAD's energies favour large dipoles more than r²SCAN's do, so it probably exaggerates differences between layers. The slab's free faces can set its gap. The melt's height is fixed by an assumed volume for each oxide, which the added thickness mostly repeats.", "note": "This is one small glass. Its step scatters from glass to glass by 0.6 to 1.2 V, depending on the layer, so only the mean of many is a prediction. A state's shares are as the DFT code divides it among the atoms, and another division would give other shares.", "zero_of_the_shifts": "The blank only adds HfO₂ to HfO₂, which should shift nothing, yet its vacuum step lies 0.26 ± 0.05 V from that of the stack with no layer, for an unknown cause. So the zero of these shifts is unsure by about that much, and those from the blank were mostly more negative than the measured ones.", "threshold_shift_of_all_cells_V": {"mean": 0.107, "standard_error": 0.062, "cells": 126, "mean_from_the_stack_with_no_layer": 0.369}, "r2SCAN": {"vacuum_step_hafnia_less_silica_eV": -1.235, "slab_gap_eV": 3.842, "highest_filled_state_shares": {"O": 0.95, "Si": 0.0, "Hf": 0.04, "Ga": 0.01, "Nb": 0.0}, "lowest_empty_state_shares": {"O": 0.32, "Si": 0.0, "Hf": 0.03, "Ga": 0.01, "Nb": 0.63}, "threshold_shift_V": -0.131, "largest_force_left_eV_per_angstrom": 0.059, "dopants": {"Ga": {"effective_coordination_number": 3.84, "oxygen_bond_angstrom": 1.852, "share_of_its_oxygens_on_Si": 0.32, "share_of_its_oxygens_on_Hf": 0.58}, "Nb": {"effective_coordination_number": 4.35, "oxygen_bond_angstrom": 1.901, "share_of_its_oxygens_on_Si": 0.11, "share_of_its_oxygens_on_Hf": 0.56}}, "Si_O_Si_bridges": 44, "oxygens_on_one_Si": 8, "O_O_bonds": 0}, "structure_from_the_learned_potentials": {"cell_angstrom": [10.5, 10.5, 29.0], "elements": "O O O O O Si Si O Si Si Si Si O O O O O O Si O O O Si O Si Si O Si Si O O O O O O Si O O O O Si O O O O Si Si Si O O O Si Si Si O O O O O O O Si O O O Si O O Si Si O O Hf O O O Hf Hf O O O O Hf O O Hf O O Hf O Hf O O O Hf O O O O O Hf Hf O O O O O O O Hf O O O O O O O Hf Hf Hf Hf O O O O O Hf O O Hf Hf O O Hf Hf O O Hf Hf O Hf Hf O O Ga Ga O O O Ga O Ga O O Nb Ga O O O O O O Nb O O Ga", "tags": "0001110111010010110000111011001110100011000101001010110000100111100011111221121121211121112222111222211222222112111211222111222222121121121112211111111111111111111111", "positions_angstrom": [[0.65, 7.372, 8.709], [7.923, 1.244, 8.938], [8.606, 9.774, 5.924], [1.906, 2.969, 13.098], [2.782, 9.51, 10.722], [7.906, 6.573, 10.033], [7.054, 9.508, 6.367], [6.626, 6.247, 10.945], [8.384, 2.798, 9.321], [5.168, 6.267, 11.679], [3.577, 5.791, 7.3], [3.522, 8.767, 11.974], [9.646, 9.429, 8.232], [1.666, 3.479, 5.372], [8.76, 7.937, 10.238], [0.365, 2.667, 7.471], [9.709, 4.538, 12.306], [4.021, 5.174, 11.16], [6.63, 6.561, 7.102], [2.725, 1.775, 6.994], [2.504, 6.864, 6.7], [7.392, 6.573, 8.547], [2.41, 2.296, 11.708], [1.354, 1.073, 11.48], [7.593, 2.262, 12.083], [6.426, 0.661, 8.675], [5.553, 0.466, 10.044], [10.169, 4.57, 10.745], [10.016, 9.482, 6.664], [9.395, 3.806, 5.6], [9.884, 3.146, 9.954], [9.058, 5.478, 10.049], [4.626, 9.861, 12.449], [0.58, 0.2, 6.481], [6.314, 1.31, 12.4], [1.262, 1.297, 7.484], [8.175, 3.65, 7.913], [7.003, 2.709, 5.673], [8.84, 1.26, 11.878], [5.558, 6.226, 13.234], [0.353, 3.848, 6.324], [1.536, 0.612, 8.912], [5.041, 6.431, 7.391], [2.494, 3.234, 10.383], [3.737, 4.37, 6.554], [1.816, 7.228, 14.294], [5.783, 1.675, 5.983], [3.136, 2.977, 5.989], [7.574, 3.078, 13.529], [4.432, 2.27, 5.256], [7.429, 3.096, 10.672], [7.929, 3.869, 6.326], [2.689, 4.845, 10.232], [1.49, 10.408, 10.366], [6.676, 9.743, 7.94], [6.801, 7.912, 6.198], [5.627, 1.62, 7.617], [6.175, 0.134, 5.541], [4.392, 7.617, 11.28], [0.434, 5.36, 6.941], [0.163, 8.031, 6.247], [10.078, 8.439, 9.427], [0.264, 9.382, 10.547], [3.902, 1.734, 11.795], [2.532, 8.201, 13.147], [0.928, 6.899, 7.154], [2.892, 5.455, 8.731], [7.207, 5.324, 6.216], [5.085, 0.668, 11.602], [9.961, 5.286, 13.725], [1.148, 5.262, 10.657], [0.827, 6.146, 13.545], [10.243, 2.708, 18.456], [1.628, 0.18, 21.732], [10.372, 8.285, 23.742], [6.748, 6.494, 19.806], [7.168, 7.659, 17.87], [3.375, 1.597, 22.215], [7.445, 2.434, 16.135], [0.083, 1.346, 19.977], [6.877, 0.227, 23.686], [8.714, 6.293, 14.271], [10.373, 6.845, 22.218], [4.973, 1.47, 15.209], [4.85, 3.407, 17.98], [8.444, 5.118, 19.639], [5.124, 7.96, 21.928], [1.66, 8.975, 18.078], [1.792, 10.434, 19.539], [2.991, 6.432, 15.112], [5.125, 9.433, 23.316], [8.636, 5.432, 21.732], [3.374, 0.228, 23.688], [8.621, 7.958, 21.93], [3.967, 5.024, 16.073], [3.376, 4.108, 20.085], [5.696, 4.493, 15.189], [6.871, 8.286, 23.744], [5.124, 2.711, 21.924], [6.876, 5.476, 23.687], [5.125, 4.183, 23.315], [1.584, 5.165, 19.664], [8.783, 6.443, 18.203], [10.377, 5.476, 23.692], [3.375, 5.478, 23.69], [3.375, 8.288, 23.742], [8.636, 0.18, 21.732], [1.627, 5.43, 21.732], [10.377, 0.226, 23.69], [0.007, 7.728, 18.332], [10.49, 6.681, 20.105], [8.625, 2.709, 21.93], [3.373, 6.645, 20.051], [2.585, 1.039, 17.836], [2.638, 3.593, 15.792], [1.624, 7.958, 21.931], [1.646, 3.512, 18.413], [3.334, 7.812, 18.314], [3.373, 6.848, 22.217], [6.872, 6.847, 22.218], [1.625, 9.433, 23.317], [0.13, 2.372, 16.508], [6.695, 3.929, 19.733], [1.593, 6.435, 18.05], [5.129, 0.184, 21.731], [10.376, 3.036, 23.739], [8.625, 9.432, 23.317], [6.873, 3.037, 23.741], [1.627, 2.708, 21.928], [1.627, 4.182, 23.317], [8.742, 0.039, 19.684], [3.377, 3.036, 23.741], [6.633, 7.02, 16.094], [5.012, 5.12, 19.573], [6.874, 1.599, 22.216], [8.514, 3.738, 18.11], [10.258, 4.161, 19.911], [8.628, 4.182, 23.316], [5.372, 10.11, 19.58], [6.83, 1.229, 20.043], [6.833, 2.439, 18.274], [10.376, 1.595, 22.215], [5.126, 5.433, 21.73], [10.123, 1.47, 14.313], [6.768, 6.057, 14.573], [3.277, 2.659, 18.818], [5.288, 8.396, 18.388], [10.314, 9.322, 19.603], [8.931, 9.16, 13.754], [9.428, 0.235, 13.199], [8.642, 1.26, 18.174], [9.088, 2.656, 15.373], [10.146, 4.121, 14.831], [4.365, 5.987, 17.764], [3.864, 0.521, 16.434], [6.209, 2.721, 14.784], [8.998, 8.496, 16.917], [7.324, 9.237, 19.302], [3.359, 1.338, 20.13], [5.343, 0.744, 17.912], [0.784, 7.992, 15.291], [2.322, 0.92, 15.129], [1.411, 2.458, 14.927], [3.83, 9.256, 16.426], [3.462, 9.31, 19.793], [9.451, 8.152, 15.144]]}, "structure_after_r2SCAN": {"cell_angstrom": [10.5, 10.5, 29.0], "elements": "O O O O O Si Si O Si Si Si Si O O O O O O Si O O O Si O Si Si O Si Si O O O O O O Si O O O O Si O O O O Si Si Si O O O Si Si Si O O O O O O O Si O O O Si O O Si Si O O Hf O O O Hf Hf O O O O Hf O O Hf O O Hf O Hf O O O Hf O O O O O Hf Hf O O O O O O O Hf O O O O O O O Hf Hf Hf Hf O O O O O Hf O O Hf Hf O O Hf Hf O O Hf Hf O Hf Hf O O Ga Ga O O O Ga O Ga O O Nb Ga O O O O O O Nb O O Ga", "tags": "0001110111010010110000111011001110100011000101001010110000100111100011111221121121211121112222111222211222222112111211222111222222121121121112211111111111111111111111", "positions_angstrom": [[0.65, 7.372, 8.709], [7.923, 1.244, 8.938], [8.606, 9.774, 5.924], [2.079, 3.112, 12.874], [2.891, 9.508, 10.674], [7.996, 6.527, 9.995], [7.054, 9.508, 6.367], [6.748, 6.147, 10.925], [8.435, 2.784, 9.281], [5.273, 6.276, 11.607], [3.577, 5.791, 7.3], [3.68, 8.756, 11.896], [9.646, 9.429, 8.232], [1.666, 3.479, 5.372], [8.811, 7.91, 10.247], [0.365, 2.667, 7.471], [9.829, 4.605, 12.203], [4.12, 5.157, 11.139], [6.63, 6.561, 7.102], [2.725, 1.775, 6.994], [2.504, 6.864, 6.7], [7.392, 6.573, 8.547], [2.57, 2.284, 11.588], [1.478, 1.045, 11.466], [7.79, 2.199, 11.946], [6.426, 0.661, 8.675], [5.563, 0.445, 10.019], [10.259, 4.546, 10.648], [10.016, 9.482, 6.664], [9.395, 3.806, 5.6], [9.95, 3.117, 9.89], [9.185, 5.47, 9.906], [4.8, 9.817, 12.395], [0.58, 0.2, 6.481], [6.51, 1.28, 12.304], [1.262, 1.297, 7.484], [8.175, 3.65, 7.913], [7.003, 2.709, 5.673], [9.007, 1.206, 11.638], [5.678, 6.396, 13.158], [0.353, 3.848, 6.324], [1.536, 0.612, 8.912], [5.041, 6.431, 7.391], [2.7, 3.158, 10.227], [3.737, 4.37, 6.554], [2.084, 7.185, 14.218], [5.783, 1.675, 5.983], [3.136, 2.977, 5.989], [7.932, 3.058, 13.329], [4.432, 2.27, 5.256], [7.507, 3.116, 10.613], [7.929, 3.869, 6.326], [2.802, 4.789, 10.202], [1.584, 10.375, 10.336], [6.676, 9.743, 7.94], [6.801, 7.912, 6.198], [5.627, 1.62, 7.617], [6.175, 0.134, 5.541], [4.499, 7.608, 11.13], [0.434, 5.36, 6.941], [0.163, 8.031, 6.247], [10.103, 8.447, 9.428], [0.343, 9.372, 10.539], [4.035, 1.702, 11.809], [2.726, 8.236, 13.107], [0.928, 6.899, 7.154], [2.892, 5.455, 8.731], [7.207, 5.324, 6.216], [5.227, 0.655, 11.596], [10.205, 5.391, 13.563], [1.264, 5.15, 10.62], [1.081, 6.22, 13.356], [10.837, 2.94, 18.113], [2.264, 0.434, 21.318], [11.008, 8.54, 23.328], [7.402, 6.751, 19.432], [7.754, 7.93, 17.564], [4.011, 1.851, 21.801], [7.897, 2.539, 15.885], [0.7, 1.569, 19.595], [7.513, 0.481, 23.272], [8.997, 6.465, 14.016], [11.009, 7.1, 21.804], [5.416, 1.586, 14.852], [5.353, 3.643, 17.511], [9.079, 5.38, 19.207], [5.76, 8.214, 21.514], [2.288, 9.2, 17.642], [2.382, 10.629, 19.133], [3.293, 6.387, 14.943], [5.761, 9.687, 22.903], [9.272, 5.686, 21.318], [4.011, 0.482, 23.274], [9.258, 8.212, 21.516], [4.425, 5.052, 15.889], [3.99, 4.33, 19.676], [6.168, 4.664, 14.971], [7.507, 8.54, 23.331], [5.76, 2.966, 21.511], [7.512, 5.73, 23.273], [5.761, 4.437, 22.901], [2.194, 5.418, 19.266], [9.402, 6.663, 17.735], [11.014, 5.731, 23.278], [4.011, 5.732, 23.276], [4.012, 8.542, 23.328], [9.272, 0.434, 21.318], [2.263, 5.684, 21.319], [11.013, 0.48, 23.276], [0.64, 7.944, 17.791], [11.115, 6.929, 19.645], [9.261, 2.963, 21.516], [4.006, 6.875, 19.667], [3.112, 1.255, 17.458], [3.209, 3.534, 15.446], [2.26, 8.212, 21.517], [2.241, 3.767, 17.989], [3.961, 8.047, 17.906], [4.009, 7.102, 21.803], [7.508, 7.101, 21.804], [2.261, 9.687, 22.903], [0.639, 2.43, 16.188], [7.278, 4.202, 19.296], [2.259, 6.64, 17.651], [5.766, 0.438, 21.318], [11.013, 3.29, 23.325], [9.261, 9.686, 22.903], [7.509, 3.291, 23.327], [2.264, 2.963, 21.514], [2.263, 4.436, 22.903], [9.363, 0.231, 19.285], [4.013, 3.29, 23.328], [7.181, 7.36, 15.768], [5.602, 5.381, 19.199], [7.51, 1.853, 21.802], [9.126, 3.962, 17.725], [10.876, 4.403, 19.532], [9.264, 4.436, 22.902], [5.938, 10.364, 19.217], [7.424, 1.479, 19.66], [7.421, 2.655, 17.937], [11.012, 1.85, 21.801], [5.762, 5.687, 21.317], [10.527, 1.574, 14.013], [7.07, 6.287, 14.338], [3.851, 2.874, 18.424], [5.888, 8.653, 18.055], [10.923, 9.54, 19.109], [9.571, 9.217, 13.424], [9.944, 0.325, 12.858], [9.228, 1.507, 17.833], [9.519, 2.726, 15.078], [10.402, 4.295, 14.716], [5.006, 6.237, 17.39], [4.372, 0.64, 16.084], [6.622, 2.882, 14.606], [9.443, 8.861, 16.632], [7.892, 9.484, 19.005], [3.999, 1.555, 19.717], [5.868, 0.969, 17.535], [1.044, 7.833, 15.332], [2.791, 0.89, 14.772], [1.888, 2.448, 14.696], [4.441, 9.37, 16.071], [4.038, 9.531, 19.413], [9.743, 8.235, 14.898]]}, "run_times": ["melt and quench of 2 cells with the learned potential PET-MAD, 64 runs (166 atoms): 2,062 to 4,913 s each on 4 vCPUs (AMD EPYC, Intel Xeon).", "r²SCAN relaxation, 128 runs (166 atoms): 105 to 1,262 s each on 16 vCPUs (AMD EPYC, Intel Xeon).", "HSE06 single point, 4 runs (166 atoms): 441 to 734 s each on 16 vCPUs (AMD EPYC)."]}